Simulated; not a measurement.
{"material": "amorphous SiO₂/largely crystalline HfO₂ with an oxide layer of 50% La and 50% Mo", "family": "dipole layers between amorphous silica and largely crystalline hafnia", "design": {"dopant": "La", "codopant": "Mo", "share": 50}, "added_cations_1e14_per_cm2": {"La": 3.63, "Mo": 3.63}, "method": "Learned potentials made this structure. NEP89 quenched the two films, and PET-MAD relaxed them, and then, with every mass set to 25 u, melted the middle of the stack at 5000 K, held it at 3200 K for 4.5 ps, cooled it to 1400 K in 9 ps and then to 100 K, and relaxed it. r²SCAN at 500 eV (PAW, Γ point, dipole correction) then relaxed it for up to 12 steps, towards 0.12 eV/Å. Atoms tagged 0 stayed where the potentials put them, and those tagged 2 moved as one body. The undoped stacks' and crystalline oxides' values were calculated beforehand in the DFT code, with the same PAW files. A threshold shift is the vacuum step of a blank, which is the same stack with a layer of HfO₂, less this stack's.", "check_against_measurements": "This method missed its check: for six elements, differences between mean shifts were 0.32 V off, where 0.25 was allowed and predicting no change gives 0.44. That supports a large change's direction, and not its size. The other quantities are unchecked. No measured shift was compared for Mo.", "limits": "There is no silicon channel, gate metal or fixed charge, and the layer was put at the interface by hand. The potentials have no explicit long-range electrostatics. PET-MAD's energies favour large dipoles more than r²SCAN's do, so it probably exaggerates differences between layers. The slab's free faces can set its gap. The melt's height is fixed by an assumed volume for each oxide, which the added thickness mostly repeats.", "note": "This is one small glass. Its step scatters from glass to glass by 0.6 to 1.2 V, depending on the layer, so only the mean of many is a prediction. A state's shares are as the DFT code divides it among the atoms, and another division would give other shares.", "zero_of_the_shifts": "The blank only adds HfO₂ to HfO₂, which should shift nothing, yet its vacuum step lies 0.26 ± 0.05 V from that of the stack with no layer, for an unknown cause. So the zero of these shifts is unsure by about that much, and those from the blank were mostly more negative than the measured ones.", "threshold_shift_of_all_cells_V": {"mean": -0.446, "standard_error": 0.066, "cells": 127, "mean_from_the_stack_with_no_layer": -0.179}, "r2SCAN": {"vacuum_step_hafnia_less_silica_eV": -2.282, "slab_gap_eV": 2.848, "highest_filled_state_shares": {"Si": 0.03, "O": 0.95, "Hf": 0.0, "Mo": 0.0, "La": 0.01}, "lowest_empty_state_shares": {"Si": 0.01, "O": 0.37, "Hf": 0.02, "Mo": 0.6, "La": 0.0}, "threshold_shift_V": -0.023, "largest_force_left_eV_per_angstrom": 0.089, "dopants": {"La": {"effective_coordination_number": 6.01, "oxygen_bond_angstrom": 2.472, "share_of_its_oxygens_on_Si": 0.39, "share_of_its_oxygens_on_Hf": 0.65}, "Mo": {"effective_coordination_number": 3.88, "oxygen_bond_angstrom": 1.773, "share_of_its_oxygens_on_Si": 0.18, "share_of_its_oxygens_on_Hf": 0.53}}, "Si_O_Si_bridges": 40, "oxygens_on_one_Si": 16, "O_O_bonds": 0}, "structure_from_the_learned_potentials": {"cell_angstrom": [10.5, 10.5, 30.0], "elements": "Si O Si Si Si O O Si O O Si O O O O O Si O Si O O O O Si O Si Si O O O O Si O O O Si Si Si O O O Si Si Si Si O Si O O O O O O Si O O Si O O O O O O O O O Si O O Si O O Hf Hf O O O O Hf O Hf O O O O O O O Hf O O O O Hf Hf O O O Hf Hf O O Hf Hf O O O Hf O O O O O O O Hf Hf O Hf O O O O O O O O Hf O Hf O Hf Hf O O Hf O Hf O Hf O Hf Hf O O Mo La O La O La O O O O O O O La O O O O O Mo Mo O O O Mo", "tags": "00010100000110000111010101100011010000111011011010101100001101001110101121222121112211121121222212212221221122112221221111221112121121122122111111111111111111111111111111", "positions_angstrom": [[4.517, 4.554, 6.097], [3.075, 4.313, 6.791], [4.161, 9.939, 6.114], [7.06, 6.995, 11.426], [8.043, 7.101, 6.18], [6.395, 4.054, 16.809], [4.951, 3.144, 5.441], [3.866, 0.668, 8.595], [1.1, 3.578, 8.457], [8.564, 9.489, 8.546], [5.426, 1.963, 6.458], [6.992, 10.485, 10.511], [9.957, 4.657, 12.777], [9.339, 2.092, 8.185], [1.422, 2.11, 6.35], [8.844, 5.83, 5.583], [1.598, 0.598, 6.931], [10.5, 5.263, 17.773], [9.557, 6.582, 17.484], [4.482, 0.738, 10.115], [9.036, 8.365, 6.242], [9.357, 7.481, 18.815], [6.899, 2.22, 7.023], [8.381, 7.852, 13.86], [2.257, 0.732, 8.409], [4.47, 5.926, 10.722], [8.07, 9.344, 10.07], [7.51, 6.721, 7.678], [4.508, 1.939, 7.812], [8.569, 0.456, 6.289], [1.313, 8.258, 11.57], [0.022, 9.054, 12.172], [5.689, 4.797, 7.204], [2.971, 0.382, 14.729], [2.621, 10.382, 5.895], [6.006, 6.187, 7.976], [9.541, 4.578, 6.299], [8.461, 1.982, 6.804], [3.076, 6.734, 10.459], [5.464, 5.884, 9.45], [9.384, 9.332, 11.036], [9.264, 9.726, 7.078], [6.555, 2.273, 13.718], [1.672, 6.696, 11.313], [1.624, 3.633, 6.904], [10.147, 1.453, 16.066], [8.788, 2.223, 15.615], [5.227, 0.574, 5.643], [5.527, 6.557, 11.783], [0.638, 4.596, 6.04], [2.595, 6.52, 15.786], [5.017, 7.252, 7.256], [0.378, 10.252, 13.139], [5.652, 0.513, 11.25], [9.304, 4.631, 7.933], [4.519, 5.859, 5.106], [5.155, 7.275, 5.629], [0.322, 10.137, 7.123], [8.156, 5.817, 11.251], [4.906, 9.987, 12.312], [6.736, 7.377, 5.245], [6.646, 3.879, 13.764], [4.384, 8.617, 5.208], [4.37, 9.854, 7.754], [7.219, 7.962, 10.137], [9.584, 3.729, 10.333], [9.619, 5.06, 11.285], [8.979, 3.137, 5.782], [1.583, 3.022, 11.355], [10.008, 3.449, 8.818], [2.023, 5.732, 12.631], [5.417, 9.435, 15.133], [3.716, 2.92, 23.374], [1.813, 1.496, 20.703], [8.959, 1.509, 22.888], [3.718, 1.548, 24.848], [1.968, 4.038, 23.071], [0.03, 5.596, 20.731], [0.217, 2.924, 23.369], [7.189, 7.965, 21.219], [0.403, 4.181, 19.373], [8.936, 9.691, 17.326], [5.464, 1.51, 22.888], [3.714, 6.808, 24.819], [3.09, 0.06, 19.805], [1.847, 7.947, 19.037], [5.059, 5.13, 20.202], [1.971, 9.295, 23.06], [3.705, 3.76, 19.3], [3.67, 7.785, 21.144], [7.216, 4.368, 24.892], [0.195, 8.053, 21.273], [3.713, 4.366, 24.894], [0.219, 8.178, 23.34], [5.464, 5.516, 24.458], [8.964, 4.035, 23.077], [7.996, 6.068, 17.153], [3.722, 9.604, 24.878], [8.969, 0.254, 24.465], [8.949, 6.944, 20.674], [5.464, 4.036, 23.082], [0.218, 4.368, 24.886], [7.219, 8.175, 23.344], [3.354, 2.37, 15.024], [0.215, 6.808, 24.812], [5.462, 6.763, 22.866], [2.321, 5.16, 19.817], [9.551, 0.809, 18.102], [5.473, 9.293, 23.063], [1.968, 6.768, 22.861], [4.174, 5.198, 17.748], [1.183, 10.302, 17.499], [7.213, 1.55, 24.849], [0.22, 9.606, 24.878], [0.218, 1.549, 24.839], [8.978, 1.898, 20.778], [3.72, 8.176, 23.341], [7.213, 6.808, 24.82], [5.795, 2.026, 17.109], [3.652, 2.59, 21.024], [1.845, 3.538, 14.231], [7.34, 8.006, 12.665], [8.96, 6.764, 22.862], [7.223, 9.605, 24.883], [1.882, 2.738, 19.084], [9.425, 2.849, 19.022], [5.979, 7.145, 18.76], [1.968, 5.516, 24.45], [3.735, 2.486, 12.96], [7.213, 2.922, 23.375], [0.321, 2.857, 21.272], [6.531, 5.161, 18.575], [8.966, 5.516, 24.452], [3.765, 2.47, 16.977], [5.775, 0.307, 18.068], [5.471, 0.254, 24.467], [1.972, 1.512, 22.886], [5.444, 6.984, 20.711], [8.968, 9.293, 23.06], [1.972, 0.254, 24.464], [7.225, 2.621, 21.287], [1.748, 6.85, 20.773], [7.282, 4.99, 15.272], [4.155, 4.383, 14.958], [6.187, 1.702, 12.24], [4.117, 5.755, 16.042], [5.756, 1.028, 20.395], [9.931, 7.906, 13.266], [6.845, 8.818, 17.072], [3.961, 4.481, 11.255], [0.336, 5.461, 14.608], [8.968, 3.837, 15.483], [8.196, 8.967, 14.968], [7.828, 5.406, 20.015], [7.872, 1.778, 16.913], [0.184, 0.605, 19.925], [7.995, 1.688, 14.277], [5.452, 1.85, 14.928], [0.007, 9.595, 15.334], [5.663, 6.612, 15.673], [0.326, 6.029, 10.668], [5.62, 2.968, 18.946], [10.251, 7.304, 16.218], [3.727, 9.056, 17.393], [2.462, 9.495, 18.434], [4.149, 9.675, 13.985], [8.378, 6.343, 14.394], [3.279, 8.24, 13.87], [8.061, 0.593, 19.638], [2.622, 3.777, 12.41]]}, "structure_after_r2SCAN": {"cell_angstrom": [10.5, 10.5, 30.0], "elements": "Si O Si Si Si O O Si O O Si O O O O O Si O Si O O O O Si O Si Si O O O O Si O O O Si Si Si O O O Si Si Si Si O Si O O O O O O Si O O Si O O O O O O O O O Si O O Si O O Hf Hf O O O O Hf O Hf O O O O O O O Hf O O O O Hf Hf O O O Hf Hf O O Hf Hf O O O Hf O O O O O O O Hf Hf O Hf O O O O O O O O Hf O Hf O Hf Hf O O Hf O Hf O Hf O Hf Hf O O Mo La O La O La O O O O O O O La O O O O O Mo Mo O O O Mo", "tags": "00010100000110000111010101100011010000111011011010101100001101001110101121222121112211121121222212212221221122112221221111221112121121122122111111111111111111111111111111", "positions_angstrom": [[4.517, 4.554, 6.097], [3.075, 4.313, 6.791], [4.161, 9.939, 6.114], [7.077, 6.929, 11.438], [8.043, 7.101, 6.18], [6.482, 3.931, 16.827], [4.951, 3.144, 5.441], [3.866, 0.668, 8.595], [1.1, 3.578, 8.457], [8.564, 9.489, 8.546], [5.426, 1.963, 6.458], [7.025, 10.422, 10.5], [9.957, 4.561, 12.782], [9.339, 2.092, 8.185], [1.422, 2.11, 6.35], [8.844, 5.83, 5.583], [1.598, 0.598, 6.931], [10.637, 5.162, 17.789], [9.692, 6.474, 17.487], [4.511, 0.725, 10.108], [9.036, 8.365, 6.242], [9.526, 7.377, 18.82], [6.899, 2.22, 7.023], [8.444, 7.741, 13.863], [2.257, 0.732, 8.409], [4.502, 5.854, 10.719], [8.101, 9.284, 10.067], [7.51, 6.721, 7.678], [4.508, 1.939, 7.812], [8.569, 0.456, 6.289], [1.353, 8.147, 11.557], [0.064, 8.95, 12.148], [5.689, 4.797, 7.204], [3.024, 0.156, 14.621], [2.621, 10.382, 5.895], [6.006, 6.187, 7.976], [9.541, 4.578, 6.299], [8.461, 1.982, 6.804], [3.088, 6.618, 10.446], [5.49, 5.862, 9.45], [9.423, 9.242, 11.023], [9.264, 9.726, 7.078], [6.651, 2.143, 13.701], [1.691, 6.578, 11.308], [1.624, 3.633, 6.904], [10.227, 1.318, 16.048], [8.866, 2.086, 15.6], [5.227, 0.574, 5.643], [5.54, 6.496, 11.792], [0.638, 4.596, 6.04], [2.718, 6.318, 15.795], [5.017, 7.252, 7.256], [0.431, 10.137, 13.125], [5.683, 0.45, 11.223], [9.304, 4.631, 7.933], [4.519, 5.859, 5.106], [5.155, 7.275, 5.629], [0.322, 10.137, 7.123], [8.162, 5.744, 11.268], [4.952, 9.877, 12.248], [6.736, 7.377, 5.245], [6.738, 3.75, 13.784], [4.384, 8.617, 5.208], [4.37, 9.854, 7.754], [7.249, 7.902, 10.158], [9.567, 3.669, 10.334], [9.618, 4.984, 11.296], [8.979, 3.137, 5.782], [1.636, 2.933, 11.281], [10.008, 3.449, 8.818], [2.049, 5.594, 12.603], [5.482, 9.234, 15.054], [3.846, 2.843, 23.396], [1.938, 1.425, 20.734], [9.089, 1.432, 22.91], [3.848, 1.47, 24.87], [2.099, 3.96, 23.093], [0.162, 5.542, 20.743], [0.347, 2.846, 23.391], [7.316, 7.896, 21.23], [0.551, 4.108, 19.402], [9.006, 9.584, 17.351], [5.595, 1.432, 22.91], [3.844, 6.73, 24.841], [3.226, 0.027, 19.783], [1.992, 7.927, 19.061], [5.25, 5.049, 20.274], [2.101, 9.217, 23.082], [3.857, 3.741, 19.493], [3.814, 7.726, 21.174], [7.347, 4.291, 24.914], [0.311, 8.0, 21.293], [3.843, 4.288, 24.916], [0.35, 8.1, 23.362], [5.595, 5.438, 24.48], [9.095, 3.958, 23.099], [8.126, 5.951, 17.178], [3.852, 9.526, 24.9], [9.099, 0.176, 24.488], [9.087, 6.871, 20.673], [5.594, 3.958, 23.104], [0.349, 4.291, 24.908], [7.349, 8.097, 23.366], [3.429, 2.155, 14.919], [0.346, 6.73, 24.834], [5.592, 6.685, 22.888], [2.453, 5.133, 19.895], [9.658, 0.685, 18.1], [5.604, 9.215, 23.085], [2.099, 6.69, 22.884], [4.27, 4.992, 17.792], [1.203, 10.247, 17.521], [7.344, 1.472, 24.871], [0.351, 9.528, 24.9], [0.348, 1.472, 24.861], [9.115, 1.82, 20.784], [3.851, 8.098, 23.363], [7.344, 6.731, 24.842], [5.836, 1.894, 17.088], [3.782, 2.524, 21.144], [1.934, 3.382, 14.175], [7.369, 7.908, 12.7], [9.091, 6.687, 22.884], [7.353, 9.527, 24.905], [2.063, 2.693, 19.142], [9.583, 2.755, 19.031], [6.059, 7.054, 18.758], [2.098, 5.438, 24.472], [3.782, 2.302, 12.863], [7.344, 2.844, 23.397], [0.458, 2.797, 21.292], [6.661, 5.088, 18.564], [9.096, 5.438, 24.474], [3.833, 2.133, 16.834], [5.906, 0.178, 18.06], [5.602, 0.176, 24.489], [2.102, 1.434, 22.908], [5.584, 6.922, 20.73], [9.099, 9.215, 23.082], [2.102, 0.176, 24.486], [7.365, 2.542, 21.302], [1.875, 6.827, 20.794], [7.387, 4.85, 15.28], [4.247, 4.173, 14.978], [6.245, 1.614, 12.225], [4.225, 5.536, 16.068], [5.9, 0.935, 20.396], [9.976, 7.796, 13.238], [6.906, 8.711, 17.009], [4.034, 4.388, 11.238], [0.432, 5.308, 14.584], [9.065, 3.702, 15.491], [8.292, 8.864, 14.973], [7.957, 5.346, 20.002], [7.942, 1.655, 16.891], [0.329, 0.525, 19.971], [8.098, 1.563, 14.246], [5.552, 1.68, 14.877], [0.102, 9.482, 15.314], [5.756, 6.422, 15.701], [0.328, 5.94, 10.674], [5.647, 2.814, 18.946], [10.37, 7.18, 16.203], [3.753, 9.065, 17.312], [2.543, 9.484, 18.422], [4.215, 9.46, 13.898], [8.444, 6.243, 14.421], [3.388, 8.0, 13.747], [8.195, 0.502, 19.678], [2.697, 3.636, 12.35]]}, "run_times": ["melt and quench of 2 cells with the learned potential PET-MAD, 64 runs (170 atoms): 2,538 to 6,444 s each on 4 vCPUs (AMD EPYC, Intel Xeon).", "r²SCAN relaxation, 128 runs (170 atoms): 143 to 1,009 s each on 16 vCPUs (AMD EPYC, Intel Xeon).", "HSE06 single point, 4 runs (170 atoms): 505 to 1,265 s each on 16 vCPUs (AMD EPYC, Intel Xeon)."]}